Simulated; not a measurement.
{"formula": "Zr4Zn3", "space_group": "I4/mmm", "property": "magnetic ground state among collinear orders", "method": {"name": "r²SCAN", "program": "dft", "known_error": "On metals with no moment on V to Ni or in an f shell in our tests, it told rightly whether a magnet has a net moment or is an antiferromagnet in 4 of 7, gave moments to 7 of 18 that have no magnetic order, and made weak magnets' moments several times too large. Its competing phases and elements may have used any of our builds. Put on one zero, their energies agreed within 0.13 meV per atom in nine of ten, but about one magnetic run in fifty ended in another state."}, "notes": ["The moments are spins alone, and a site's is that within a sphere whose radius is about 0.4 of its atom's shortest bond.", "A label such as Zr1 counts that element's sites, in the structure's order.", "The polarisation is averaged over about 0.1 eV."], "caution": "Some of these results are doubtful; see the notes after them.", "structure": {"cell": {"a": 3.13, "c": 27.667}, "sites": [["Zr", "4e", 0, 0, 0.1523], ["Zr", "4e", 0, 0, 0.4308], ["Zn", "2a", 0, 0, 0], ["Zn", "4e", 0, 0, 0.2754]], "relaxed_in": "r²SCAN", "starting_structure": "a calculated one from the Alexandria database"}, "values": {"magnetic_order": "ferromagnetic", "kind_of_order_is_decided_in_this_method": false, "net_moment_μB_per_formula_unit": 0.57, "magnetisation_T": 0.049, "site_moments_μB": {"Zr1": 0.08, "Zr2": 0.1}, "spin_polarisation_at_fermi_level_percent": 18, "list_of_orders": [{"order": "parallel spins", "energy_meV_per_magnetic_atom": 0}, {"order": "no moments", "energy_meV_per_magnetic_atom": 0.4}]}, "ground_state": {"method": "r²SCAN", "program": "dft", "energy_above_hull_meV_per_atom": 97}, "notes_on_the_results": {"notes": ["By their coarse meshes of k-points, the list's energies can be several meV off.", "Another structure of this formula, one from Alexandria in space group P6/mmm, lies 78 meV per atom below the crystal.", "The magnetic order is undecided, since the lowest states are too close to rank with confidence. One of them has no moments, and the values are for another. DFT often gives a metal weak moments that the real one lacks, so this one's may not be real.", "This is the lowest state found from seven collinear starts. The list's distances and energies, per Zr, are from rougher runs with fewer k-points, on the structure relaxed from parallel spins. With the two compared states relaxed and with the full k-points, the best other state lies 0.4 meV per Zr higher."]}}